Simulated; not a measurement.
{"material": "amorphous Zr₀.₆Hf₀.₄O₂ on GaAs", "family": "amorphous insulators on silicon, germanium and other cubic channels", "design": {"channel": "GaAs", "host": "Zr", "guest": "Hf", "share": 0.4, "nitrogen": 0}, "what": "one periodic stack of amorphous Zr₀.₆Hf₀.₄O₂ and GaAs(001), with two interfaces", "formula": "Ga48Hf17Zr25As40O96", "method": "A stack is periodic, with two abrupt interfaces on GaAs(001), and has no native oxide, interlayer, hydrogen or fixed charge. Both of the channel's faces end in Ga. The insulator has just enough extra anions to take the electrons of the faces' cut bonds. The insulator was melted and quenched between the faces by the learned potential PET-MAD, with every mass set to 25 u, under restraints that keep the channel whole, its back bonds free of anions, the anions apart and the film unpolarised. Then r²SCAN relaxed it for up to about eight steps at one k-point, with the channel's inner planes held, and lined up the two sides by the potentials at their atoms. The insulator's edges are medians over 6 cells of the glass alone, which PET-MAD quenched and r²SCAN relaxed. They are from PBE0 with 1/ε∞ of exact exchange, in one snapshot of PET-MAD's zero-point and 300 K vibrations. The channel's edges are HSE06's at r²SCAN's lattice, with the valence edge raised as spin–orbit coupling raises r²SCAN's. The code is our DFT code, but for the channel's lattice and spin–orbit shift and the glass's ε∞, which are VASP's.", "check_against_measurements": {"summary": "This method failed its check, against internal photoemission from one group on 12 channels and photoemission from seven groups on silicon. Between channels, a change in the insulator's conduction edge over the channel's valence edge was 0.68 eV off (root mean square), where 0.5 was allowed and predicting no change gives 0.70. A change of insulator was 0.69 eV off for electrons, against 0.64, and 0.87 for holes, against 0.92. Without silica, both were about twice as far off as predicting no change. Against internal photoemission, the conduction edges of insulators other than silica lay 0.5 eV too low on silicon, on average, and 0.5 eV too high on germanium. Barriers for holes were 0.7 eV too high on average, and Al₂O₃'s and HfO₂'s on silicon 0.9 to 2.3 eV too high. Nine of the alloy channels weren't compared, SiGe among them. The channel's gap, which the barrier for electrons subtracts, is unchecked, as are the density, the permittivity and the bonds.", "properties": {}}, "caveats": ["The potential feels no long-range field, and it sets where the ions near the interface end up, and so the interface's dipole. Melting eight pairs again in r²SCAN moved their mean barriers by up to 0.7 eV, and the standard errors leave that out.", "A stack has a gap if r²SCAN gives it over 0.3 eV at its one k-point. The others are averaged in, and the mean is unsound if they are the majority.", "By our own rule, a cell is partly crystallised if its cations' strongest Bragg peak is over half a perfect crystal's. Glassy ones have 0.15 to 0.4 of it, and some lie between.", "The hybrid's gaps of these glasses can miss those of real films by about 2 eV either way. Silica's is 9.9 eV against a measured 8.9 (Afanas'ev and Stesmans, 2000)."], "this_stack": {"electron_barrier_ev": 1.285, "hole_barrier_ev": 3.116, "r2scan_gap_at_one_k_point_ev": 1.578}, "mean_of_all_stacks": {"electron_barrier_ev": 1.685, "hole_barrier_ev": 2.717, "percent_with_a_gap": 100.0}, "partly_crystallised": false, "strongest_bragg_peak_of_the_cations": 0.235, "mean_atom_of_the_channel_faces": {"bonds_to_insulator_anions": 2.062, "bonds_to_insulator_cations": 0.0, "bonds_along_the_face": 0.0, "share_with_under_four_bonds": 0.0}, "largest_force_left_ev_angstrom": 0.069, "quench_ps": 13.8, "structure_from_learned_potential": {"lattice_angstrom": [[11.336, 0.0, 0.0], [0.0, 11.336, 0.0], [0.0, 0.0, 30.633]], "sites_fractional": [["Ga", 0.9866, 0.98, 0.4441], ["Ga", 0.2621, 0.3021, 0.4785], ["Ga", 0.9555, 0.4816, 0.4691], ["Ga", 0.2907, 0.7682, 0.4626], ["Ga", 0.5026, 0.977, 0.4675], ["Ga", 0.7693, 0.2517, 0.4575], ["Ga", 0.514, 0.4923, 0.4808], ["Ga", 0.7597, 0.7743, 0.455], ["As", 0.1225, 0.3887, 0.4245], ["As", 0.3747, 0.1346, 0.43], ["As", 0.1361, 0.8573, 0.4135], ["As", 0.3921, 0.6181, 0.4188], ["As", 0.6199, 0.3732, 0.4212], ["As", 0.8772, 0.1287, 0.4071], ["As", 0.6208, 0.8805, 0.4105], ["As", 0.8693, 0.6224, 0.4156], ["Ga", 0.0105, 0.2595, 0.37], ["Ga", 0.2536, 0.0053, 0.3738], ["Ga", 0.0006, 0.742, 0.3689], ["Ga", 0.2527, 0.5074, 0.3731], ["Ga", 0.4972, 0.2461, 0.3743], ["Ga", 0.7479, 0.0019, 0.3663], ["Ga", 0.4969, 0.7462, 0.3688], ["Ga", 0.7424, 0.4963, 0.3708], ["As", 0.125, 0.125, 0.3238], ["As", 0.375, 0.375, 0.3238], ["As", 0.125, 0.625, 0.3238], ["As", 0.375, 0.875, 0.3238], ["As", 0.625, 0.125, 0.3238], ["As", 0.875, 0.375, 0.3238], ["As", 0.625, 0.625, 0.3238], ["As", 0.875, 0.875, 0.3238], ["Ga", 0.0, 0.0, 0.2776], ["Ga", 0.25, 0.25, 0.2776], ["Ga", 0.0, 0.5, 0.2776], ["Ga", 0.25, 0.75, 0.2776], ["Ga", 0.5, 0.0, 0.2776], ["Ga", 0.75, 0.25, 0.2776], ["Ga", 0.5, 0.5, 0.2776], ["Ga", 0.75, 0.75, 0.2776], ["As", 0.125, 0.375, 0.2313], ["As", 0.375, 0.125, 0.2313], ["As", 0.125, 0.875, 0.2313], ["As", 0.375, 0.625, 0.2313], ["As", 0.625, 0.375, 0.2313], ["As", 0.875, 0.125, 0.2313], ["As", 0.625, 0.875, 0.2313], ["As", 0.875, 0.625, 0.2313], ["Ga", 0.0, 0.25, 0.185], ["Ga", 0.25, 0.0, 0.185], ["Ga", 0.0, 0.75, 0.185], ["Ga", 0.25, 0.5, 0.185], ["Ga", 0.5, 0.25, 0.185], ["Ga", 0.75, 0.0, 0.185], ["Ga", 0.5, 0.75, 0.185], ["Ga", 0.75, 0.5, 0.185], ["As", 0.125, 0.125, 0.1388], ["As", 0.375, 0.375, 0.1388], ["As", 0.125, 0.625, 0.1388], ["As", 0.375, 0.875, 0.1388], ["As", 0.625, 0.125, 0.1388], ["As", 0.875, 0.375, 0.1388], ["As", 0.625, 0.625, 0.1388], ["As", 0.875, 0.875, 0.1388], ["Ga", 0.9967, 0.9983, 0.0905], ["Ga", 0.2498, 0.2522, 0.0944], ["Ga", 0.9928, 0.506, 0.0943], ["Ga", 0.2527, 0.7488, 0.0918], ["Ga", 0.4959, 0.0061, 0.0924], ["Ga", 0.7526, 0.2514, 0.0901], ["Ga", 0.4956, 0.5045, 0.0894], ["Ga", 0.7474, 0.7533, 0.0922], ["As", 0.1136, 0.3717, 0.0531], ["As", 0.3841, 0.1471, 0.0476], ["As", 0.1294, 0.8726, 0.0457], ["As", 0.3684, 0.6316, 0.038], ["As", 0.631, 0.3865, 0.0443], ["As", 0.8715, 0.1187, 0.0403], ["As", 0.6113, 0.8717, 0.0475], ["As", 0.8894, 0.6453, 0.0469], ["Ga", 0.032, 0.224, 0.0023], ["Ga", 0.2555, 0.0146, 0.0093], ["Ga", 0.039, 0.7314, 0.9928], ["Ga", 0.2177, 0.5011, 0.0042], ["Ga", 0.5338, 0.2447, 0.9949], ["Ga", 0.7119, 0.0079, 0.0004], ["Ga", 0.4691, 0.7944, 0.9926], ["Ga", 0.7532, 0.5337, 0.005], ["Zr", 0.8294, 0.5291, 0.7407], ["O", 0.6696, 0.7075, 0.5868], ["O", 0.3717, 0.1481, 0.925], ["O", 0.2951, 0.9322, 0.6415], ["O", 0.1797, 0.5282, 0.7115], ["Zr", 0.0483, 0.6971, 0.5483], ["O", 0.5664, 0.0765, 0.8824], ["O", 0.0689, 0.2412, 0.7687], ["Hf", 0.926, 0.8257, 0.7127], ["O", 0.2702, 0.3846, 0.9688], ["Hf", 0.2369, 0.6748, 0.7439], ["O", 0.6529, 0.4321, 0.7645], ["Zr", 0.1363, 0.9219, 0.7809], ["O", 0.2834, 0.7298, 0.6811], ["O", 0.3999, 0.714, 0.587], ["O", 0.0577, 0.7946, 0.8358], ["O", 0.1576, 0.1249, 0.9796], ["O", 0.537, 0.4023, 0.6017], ["O", 0.9197, 0.5875, 0.5162], ["O", 0.094, 0.477, 0.6353], ["Hf", 0.754, 0.5823, 0.5459], ["O", 0.8601, 0.9028, 0.4749], ["Hf", 0.0909, 0.4202, 0.7557], ["Zr", 0.728, 0.3554, 0.9167], ["O", 0.0916, 0.06, 0.4771], ["O", 0.8989, 0.6262, 0.6046], ["O", 0.134, 0.212, 0.8734], ["O", 0.4111, 0.8539, 0.4927], ["O", 0.3943, 0.1531, 0.8319], ["O", 0.5019, 0.9253, 0.5937], ["O", 0.362, 0.9205, 0.976], ["O", 0.5948, 0.104, 0.9825], ["O", 0.089, 0.7772, 0.7387], ["O", 0.5554, 0.3145, 0.9387], ["O", 0.8978, 0.8165, 0.5552], ["Zr", 0.7929, 0.9853, 0.5297], ["O", 0.7081, 0.9762, 0.8282], ["O", 0.1327, 0.5144, 0.5451], ["Zr", 0.6139, 0.4825, 0.8305], ["O", 0.7482, 0.1529, 0.5059], ["O", 0.9223, 0.6164, 0.8918], ["O", 0.3029, 0.4777, 0.5989], ["O", 0.9633, 0.4266, 0.7073], ["O", 0.5611, 0.8568, 0.7783], ["O", 0.594, 0.6748, 0.8347], ["O", 0.5705, 0.1404, 0.7669], ["Hf", 0.7492, 0.0137, 0.8948], ["O", 0.8903, 0.3731, 0.8839], ["O", 0.7419, 0.9547, 0.5944], ["O", 0.6146, 0.9466, 0.5142], ["O", 0.9336, 0.0995, 0.55], ["Zr", 0.4735, 0.2601, 0.8795], ["O", 0.9353, 0.019, 0.8982], ["O", 0.528, 0.6998, 0.68], ["O", 0.4692, 0.6313, 0.5148], ["O", 0.7874, 0.1836, 0.9188], ["O", 0.1109, 0.4975, 0.874], ["Zr", 0.0693, 0.9027, 0.89], ["O", 0.0746, 0.0415, 0.8234], ["O", 0.1685, 0.2585, 0.5285], ["O", 0.8751, 0.3487, 0.4931], ["O", 0.2858, 0.81, 0.7837], ["Hf", 0.6565, 0.7015, 0.9152], ["O", 0.8324, 0.4489, 0.9613], ["O", 0.6504, 0.4773, 0.5151], ["O", 0.0354, 0.2981, 0.9461], ["O", 0.7581, 0.4455, 0.6769], ["O", 0.2071, 0.6989, 0.5098], ["Zr", 0.3154, 0.5826, 0.543], ["Hf", 0.5272, 0.5447, 0.7167], ["Hf", 0.6532, 0.2568, 0.7334], ["O", 0.6707, 0.6429, 0.7373], ["Hf", 0.2713, 0.4802, 0.8432], ["O", 0.5084, 0.793, 0.932], ["O", 0.7883, 0.8525, 0.7548], ["O", 0.7155, 0.1951, 0.5927], ["Zr", 0.6717, 0.3342, 0.6331], ["O", 0.5418, 0.3617, 0.6905], ["O", 0.9788, 0.8544, 0.6487], ["Zr", 0.9544, 0.2032, 0.8848], ["Zr", 0.4086, 0.3581, 0.6388], ["O", 0.1351, 0.0612, 0.6087], ["O", 0.6743, 0.175, 0.6743], ["O", 0.7561, 0.8112, 0.8786], ["O", 0.7676, 0.8417, 0.6736], ["O", 0.1108, 0.8822, 0.5546], ["O", 0.3409, 0.6381, 0.8554], ["O", 0.3618, 0.4276, 0.5024], ["O", 0.0403, 0.8109, 0.9417], ["Zr", 0.2181, 0.1787, 0.8118], ["Hf", 0.9978, 0.6207, 0.8338], ["O", 0.1587, 0.575, 0.7943], ["O", 0.0898, 0.5775, 0.9736], ["Zr", 0.6353, 0.817, 0.7164], ["Hf", 0.8163, 0.7924, 0.6124], ["Zr", 0.322, 0.0882, 0.6072], ["O", 0.9524, 0.4786, 0.7893], ["O", 0.8384, 0.6576, 0.8032], ["Hf", 0.6163, 0.0502, 0.6293], ["O", 0.8187, 0.2274, 0.7439], ["Hf", 0.7231, 0.7939, 0.8138], ["Hf", 0.5373, 0.79, 0.541], ["O", 0.3025, 0.0661, 0.5465], ["O", 0.3837, 0.5074, 0.6751], ["Zr", 0.539, 0.0275, 0.8156], ["O", 0.7843, 0.4243, 0.5895], ["O", 0.6895, 0.7217, 0.5061], ["O", 0.2631, 0.2613, 0.6205], ["O", 0.4559, 0.4314, 0.8336], ["Zr", 0.4261, 0.7458, 0.8183], ["O", 0.2476, 0.0512, 0.7684], ["O", 0.8645, 0.1671, 0.8322], ["O", 0.6665, 0.5284, 0.8938], ["O", 0.6811, 0.6523, 0.9743], ["O", 0.1508, 0.7001, 0.6044], ["Zr", 0.1448, 0.3664, 0.5817], ["Zr", 0.1211, 0.0679, 0.538], ["Zr", 0.8453, 0.258, 0.5534], ["O", 0.2385, 0.3577, 0.7944], ["Hf", 0.1313, 0.8856, 0.6192], ["Zr", 0.9179, 0.4728, 0.6406], ["O", 0.4156, 0.6149, 0.7606], ["Zr", 0.4044, 0.9719, 0.9128], ["O", 0.3166, 0.348, 0.8856], ["O", 0.9897, 0.9809, 0.7428], ["O", 0.4415, 0.8992, 0.851], ["O", 0.2372, 0.951, 0.8954], ["Zr", 0.2227, 0.2529, 0.9326], ["Zr", 0.4303, 0.813, 0.6412], ["Hf", 0.9893, 0.4848, 0.925], ["O", 0.7321, 0.9282, 0.949], ["O", 0.4784, 0.17, 0.6262], ["O", 0.6427, 0.3187, 0.8571], ["O", 0.9013, 0.6502, 0.7039], ["O", 0.5469, 0.9365, 0.6762], ["Hf", 0.2302, 0.5809, 0.6496], ["O", 0.976, 0.3212, 0.5967], ["Zr", 0.9341, 0.132, 0.7754]]}, "structure_after_r2scan": {"lattice_angstrom": [[11.336, 0.0, 0.0], [0.0, 11.336, 0.0], [0.0, 0.0, 30.633]], "sites_fractional": [["Ga", 0.9859, 0.9785, 0.444], ["Ga", 0.2631, 0.2999, 0.4782], ["Ga", 0.9559, 0.4789, 0.4687], ["Ga", 0.2902, 0.7662, 0.4626], ["Ga", 0.5011, 0.9763, 0.468], ["Ga", 0.7701, 0.2495, 0.4571], ["Ga", 0.5144, 0.4909, 0.4797], ["Ga", 0.7592, 0.7732, 0.4551], ["As", 0.1227, 0.3873, 0.4243], ["As", 0.3746, 0.1339, 0.4306], ["As", 0.1359, 0.8558, 0.4136], ["As", 0.3917, 0.6168, 0.4186], ["As", 0.6207, 0.3709, 0.4211], ["As", 0.877, 0.1274, 0.4068], ["As", 0.6193, 0.8799, 0.411], ["As", 0.8688, 0.621, 0.4159], ["Ga", 0.0108, 0.2594, 0.3701], ["Ga", 0.2534, 0.005, 0.3738], ["Ga", 0.9994, 0.7408, 0.369], ["Ga", 0.252, 0.5062, 0.3729], ["Ga", 0.4967, 0.2451, 0.374], ["Ga", 0.7466, 0.0005, 0.3665], ["Ga", 0.4966, 0.7455, 0.3688], ["Ga", 0.742, 0.4954, 0.3707], ["As", 0.125, 0.125, 0.3238], ["As", 0.375, 0.375, 0.3238], ["As", 0.125, 0.625, 0.3238], ["As", 0.375, 0.875, 0.3238], ["As", 0.625, 0.125, 0.3238], ["As", 0.875, 0.375, 0.3238], ["As", 0.625, 0.625, 0.3238], ["As", 0.875, 0.875, 0.3238], ["Ga", 0.0, 0.0, 0.2776], ["Ga", 0.25, 0.25, 0.2776], ["Ga", 0.0, 0.5, 0.2776], ["Ga", 0.25, 0.75, 0.2776], ["Ga", 0.5, 0.0, 0.2776], ["Ga", 0.75, 0.25, 0.2776], ["Ga", 0.5, 0.5, 0.2776], ["Ga", 0.75, 0.75, 0.2776], ["As", 0.125, 0.375, 0.2313], ["As", 0.375, 0.125, 0.2313], ["As", 0.125, 0.875, 0.2313], ["As", 0.375, 0.625, 0.2313], ["As", 0.625, 0.375, 0.2313], ["As", 0.875, 0.125, 0.2313], ["As", 0.625, 0.875, 0.2313], ["As", 0.875, 0.625, 0.2313], ["Ga", 0.0, 0.25, 0.185], ["Ga", 0.25, 0.0, 0.185], ["Ga", 0.0, 0.75, 0.185], ["Ga", 0.25, 0.5, 0.185], ["Ga", 0.5, 0.25, 0.185], ["Ga", 0.75, 0.0, 0.185], ["Ga", 0.5, 0.75, 0.185], ["Ga", 0.75, 0.5, 0.185], ["As", 0.125, 0.125, 0.1388], ["As", 0.375, 0.375, 0.1388], ["As", 0.125, 0.625, 0.1388], ["As", 0.375, 0.875, 0.1388], ["As", 0.625, 0.125, 0.1388], ["As", 0.875, 0.375, 0.1388], ["As", 0.625, 0.625, 0.1388], ["As", 0.875, 0.875, 0.1388], ["Ga", 0.998, 0.9968, 0.0907], ["Ga", 0.2516, 0.2505, 0.0943], ["Ga", 0.9951, 0.5034, 0.0943], ["Ga", 0.2535, 0.7469, 0.0915], ["Ga", 0.4985, 0.0029, 0.0924], ["Ga", 0.7534, 0.2499, 0.09], ["Ga", 0.4969, 0.5026, 0.0894], ["Ga", 0.7494, 0.7507, 0.0922], ["As", 0.114, 0.3674, 0.0526], ["As", 0.3845, 0.1421, 0.0474], ["As", 0.1278, 0.8684, 0.0454], ["As", 0.3684, 0.6267, 0.0378], ["As", 0.6298, 0.3815, 0.0438], ["As", 0.8723, 0.1153, 0.0404], ["As", 0.6119, 0.8658, 0.0476], ["As", 0.8905, 0.6408, 0.0465], ["Ga", 0.0342, 0.218, 0.0024], ["Ga", 0.2565, 0.0078, 0.0095], ["Ga", 0.039, 0.7247, 0.9924], ["Ga", 0.2195, 0.4942, 0.0035], ["Ga", 0.5318, 0.2362, 0.995], ["Ga", 0.7142, 0.0013, 0.0009], ["Ga", 0.4698, 0.7874, 0.9929], ["Ga", 0.7551, 0.5257, 0.0054], ["Zr", 0.8323, 0.5155, 0.741], ["O", 0.6694, 0.7025, 0.5866], ["O", 0.374, 0.1372, 0.9255], ["O", 0.2944, 0.9221, 0.6406], ["O", 0.1824, 0.5158, 0.7111], ["Zr", 0.0507, 0.6912, 0.548], ["O", 0.569, 0.0648, 0.8823], ["O", 0.074, 0.226, 0.7658], ["Hf", 0.929, 0.8123, 0.7124], ["O", 0.2712, 0.3775, 0.9677], ["Hf", 0.2408, 0.6612, 0.744], ["O", 0.6592, 0.4194, 0.7642], ["Zr", 0.1391, 0.9069, 0.7804], ["O", 0.2875, 0.7197, 0.6817], ["O", 0.4022, 0.7083, 0.5869], ["O", 0.0609, 0.7814, 0.8354], ["O", 0.1578, 0.1175, 0.9798], ["O", 0.5387, 0.3952, 0.6018], ["O", 0.9206, 0.5829, 0.5161], ["O", 0.0939, 0.4714, 0.635], ["Hf", 0.7545, 0.5784, 0.5458], ["O", 0.8581, 0.903, 0.4752], ["Hf", 0.0939, 0.4066, 0.755], ["Zr", 0.729, 0.3454, 0.9177], ["O", 0.0903, 0.0585, 0.4771], ["O", 0.8955, 0.6179, 0.6047], ["O", 0.1358, 0.1978, 0.8735], ["O", 0.4119, 0.851, 0.4922], ["O", 0.3961, 0.1382, 0.8325], ["O", 0.4978, 0.9243, 0.5939], ["O", 0.3646, 0.914, 0.9765], ["O", 0.5987, 0.0983, 0.9828], ["O", 0.0907, 0.7608, 0.7388], ["O", 0.556, 0.3046, 0.9385], ["O", 0.9016, 0.8071, 0.5554], ["Zr", 0.7921, 0.9849, 0.5296], ["O", 0.7136, 0.9649, 0.8282], ["O", 0.1351, 0.5105, 0.5449], ["Zr", 0.6163, 0.4685, 0.8304], ["O", 0.747, 0.1521, 0.506], ["O", 0.9252, 0.6058, 0.8911], ["O", 0.3038, 0.4719, 0.5987], ["O", 0.9647, 0.4136, 0.7075], ["O", 0.565, 0.8443, 0.7787], ["O", 0.5973, 0.6614, 0.8346], ["O", 0.5733, 0.1284, 0.7673], ["Hf", 0.7509, 0.0015, 0.8956], ["O", 0.89, 0.3637, 0.8846], ["O", 0.7423, 0.9464, 0.5939], ["O", 0.6134, 0.9459, 0.5145], ["O", 0.9336, 0.0959, 0.5498], ["Zr", 0.476, 0.2472, 0.8795], ["O", 0.9358, 0.0087, 0.8967], ["O", 0.5295, 0.6903, 0.6802], ["O", 0.4704, 0.629, 0.5144], ["O", 0.7884, 0.1725, 0.9182], ["O", 0.1132, 0.4846, 0.874], ["Zr", 0.0713, 0.8932, 0.889], ["O", 0.0802, 0.0258, 0.8233], ["O", 0.1695, 0.2557, 0.5276], ["O", 0.876, 0.3457, 0.4924], ["O", 0.2889, 0.7959, 0.7839], ["Hf", 0.6552, 0.6894, 0.9149], ["O", 0.8343, 0.4394, 0.9618], ["O", 0.6512, 0.4759, 0.5143], ["O", 0.0381, 0.2902, 0.9456], ["O", 0.7598, 0.4331, 0.6768], ["O", 0.2092, 0.6947, 0.5097], ["Zr", 0.3175, 0.5778, 0.5427], ["Hf", 0.5293, 0.535, 0.7159], ["Hf", 0.6542, 0.2445, 0.7332], ["O", 0.6728, 0.6316, 0.7371], ["Hf", 0.2737, 0.466, 0.8432], ["O", 0.5083, 0.7828, 0.9323], ["O", 0.7914, 0.8398, 0.7547], ["O", 0.7193, 0.1858, 0.5928], ["Zr", 0.6715, 0.3234, 0.633], ["O", 0.5424, 0.3507, 0.6904], ["O", 0.9804, 0.8475, 0.6491], ["Zr", 0.9554, 0.1948, 0.8855], ["Zr", 0.4096, 0.3502, 0.6383], ["O", 0.1392, 0.0566, 0.6081], ["O", 0.6749, 0.1636, 0.6744], ["O", 0.7565, 0.7988, 0.8788], ["O", 0.7704, 0.8293, 0.6737], ["O", 0.1125, 0.8785, 0.5539], ["O", 0.344, 0.6244, 0.8554], ["O", 0.3623, 0.4255, 0.5021], ["O", 0.0424, 0.8029, 0.9408], ["Zr", 0.2201, 0.1632, 0.8118], ["Hf", 0.0021, 0.6074, 0.8336], ["O", 0.1632, 0.5606, 0.794], ["O", 0.0908, 0.5707, 0.9731], ["Zr", 0.6384, 0.8059, 0.7163], ["Hf", 0.8177, 0.7851, 0.612], ["Zr", 0.3271, 0.0783, 0.6057], ["O", 0.9571, 0.4647, 0.7893], ["O", 0.8435, 0.6456, 0.8024], ["Hf", 0.6176, 0.0419, 0.6289], ["O", 0.8193, 0.2125, 0.743], ["Hf", 0.7267, 0.7808, 0.8137], ["Hf", 0.5378, 0.786, 0.5401], ["O", 0.3036, 0.0629, 0.5451], ["O", 0.386, 0.4997, 0.6746], ["Zr", 0.5433, 0.0143, 0.8159], ["O", 0.783, 0.4166, 0.5893], ["O", 0.69, 0.7195, 0.5062], ["O", 0.2674, 0.2533, 0.6179], ["O", 0.4578, 0.4174, 0.832], ["Zr", 0.4291, 0.7328, 0.8188], ["O", 0.2502, 0.0369, 0.7678], ["O", 0.8755, 0.1626, 0.8308], ["O", 0.6657, 0.5157, 0.894], ["O", 0.6846, 0.6432, 0.9735], ["O", 0.1508, 0.6959, 0.6049], ["Zr", 0.1466, 0.3614, 0.5812], ["Zr", 0.1217, 0.0649, 0.5377], ["Zr", 0.8455, 0.256, 0.5527], ["O", 0.2393, 0.3427, 0.7949], ["Hf", 0.1302, 0.8818, 0.6183], ["Zr", 0.9182, 0.4656, 0.6406], ["O", 0.4187, 0.6024, 0.7605], ["Zr", 0.4055, 0.9608, 0.9129], ["O", 0.3197, 0.3355, 0.8854], ["O", 0.9934, 0.9664, 0.7426], ["O", 0.4455, 0.8858, 0.8513], ["O", 0.2392, 0.9402, 0.8954], ["Zr", 0.225, 0.243, 0.9327], ["Zr", 0.4315, 0.8052, 0.6415], ["Hf", 0.9912, 0.4763, 0.9255], ["O", 0.7344, 0.9188, 0.9499], ["O", 0.4815, 0.1636, 0.6257], ["O", 0.6448, 0.3072, 0.8576], ["O", 0.9024, 0.6361, 0.7028], ["O", 0.5504, 0.9255, 0.6756], ["Hf", 0.2313, 0.5733, 0.6495], ["O", 0.978, 0.3171, 0.5954], ["Zr", 0.9376, 0.1201, 0.7739]]}, "definitions": "The barrier for holes is the channel's valence edge less the insulator's, and that for electrons is the insulator's conduction edge less the channel's. By our own rule, the glass's valence edge passes over one filled level for every 20 anions, which in oxides usually puts it 0.2 to 0.7 eV under the highest, and with nitrogen can put it further. Its conduction edge passes over up to as many empty levels that are spread over fewer than ten atoms.", "run_times": ["r²SCAN and HSE06 on the channel's crystal in our DFT code (8 atoms): 46 s on 16 vCPUs (Intel Xeon).", "melt, quench and vibrations of the glass with PET-MAD, 6 runs (99 atoms): 1,718 to 1,877 s each on 4 vCPUs (AMD EPYC).", "r²SCAN relaxation of the glass in our DFT code, 6 runs (99 atoms): 141 to 843 s each on 16 vCPUs (AMD EPYC, Intel Xeon).", "levels of the glass in our DFT code, once with HSE06 and twice with dielectric-dependent PBE0, 6 runs (99 atoms): 269 to 452 s each on 16 vCPUs (AMD EPYC).", "melt and quench of the insulator on the channel with PET-MAD, 10 runs (226 atoms): 507 to 1,978 s each on 16 vCPUs (AMD EPYC, Intel Xeon).", "r²SCAN relaxation of the stack in our DFT code, 10 runs (226 atoms): 268 to 491 s each on 16 vCPUs (AMD EPYC, Intel Xeon)."]}